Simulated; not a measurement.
{"formula": "Mn2SiO4", "space_group": "Pnma", "property": "relaxed structure and ground state", "method": {"name": "SCAN", "program": "VASP 6.6.1", "in_general": "The crystal is relaxed with density functional theory in VASP, a plane-wave PAW code, using SCAN, a meta-GGA functional, with spin. DFT starts from a learned potential's guess (PET-MAD or PET-OMat) where that lies near the starting structure, and from the starting structure too where the guess goes far. A few collinear magnetic orders are tried wherever a moment survives, and the relaxation keeps the starting symmetry unless such an order lowers it. All this is at 0 K, for perfectly ordered crystals, without zero-point energy, spin–orbit coupling, a Hubbard U or long-range dispersion forces. VASP gives the energies, forces and stresses, and our own optimiser moves the atoms and the cell, with the stress corrected for the finite cutoff."}, "values": {"volume_Å3_per_atom": 11.42, "density_g_per_cm3": 4.2, "formation_energy_eV_per_atom": -2.387, "band_gap_eV": 2.19, "least_direct_gap_eV": 2.22, "magnetic_order": "antiferromagnetic", "net_spin_moment_μB_per_formula_unit": 0.0, "largest_atomic_spin_moment_μB": 4.21}, "structure": {"cell": {"a": 10.5, "b": 6.239, "c": 4.88}, "sites": [["Mn", "4a", 0, 0, 0], ["Mn", "4c", 0.2182, 0.25, 0.4847], ["Si", "4c", 0.4028, 0.25, 0.927], ["O", "4c", 0.0472, 0.25, 0.711], ["O", "4c", 0.406, 0.25, 0.2584], ["O", "8d", 0.1647, 0.5406, 0.286]], "relaxed_in": "SCAN", "starting_structure": "a measured one from the Crystallography Open Database", "before_relaxation": {"space_group": "Pnma", "cell": {"a": 10.6, "b": 6.258, "c": 4.903}, "sites": [["Mn", "4a", 0, 0, 0], ["Mn", "4c", 0.2197, 0.25, 0.488], ["Si", "4c", 0.4034, 0.25, 0.9275], ["O", "4c", 0.044, 0.25, 0.711], ["O", "4c", 0.4069, 0.25, 0.2577], ["O", "8d", 0.1636, 0.5417, 0.2874]]}}, "measured": ["Measured at an unlisted temperature: a = 10.600 Å, b = 6.258 Å and c = 4.903 Å (Yamazaki and Toraya, Journal of Applied Crystallography, 1999; COD 9015849). The relaxed volume is 1.7% smaller. In the measured cell, the relaxed fractional coordinates put every atom within 0.04 Å of its measured place."], "notes_on_the_results": {"notes": ["Relaxed Mn₂SiO₄: space group Pnma, 28 atoms in the primitive cell, 11.42 Å³ per atom, 4.20 g/cm³", "Neighbours: Mn1 has 6 O (2 at 2.16, 2 at 2.19 and 2 at 2.24 Å) [MnO₆ octahedron, angles 72 to 108°]. Mn2 has 6 O at 2.11 to 2.32 Å [MnO₆ octahedron, uneven bonds, angles 69 to 117°]. Si has 4 O (1 at 1.62, 2 at 1.64 and 1 at 1.66 Å) [SiO₄ tetrahedron, angles 103 to 115°]. O1 has 1 Si at 1.66 Å and 3 Mn (1 at 2.11 and 2 at 2.16 Å). O2 has 1 Si at 1.62 Å and 3 Mn (2 at 2.19 and 1 at 2.26 Å). O3 has 1 Si at 1.64 Å and 3 Mn (1 at 2.13, 1 at 2.24 and 1 at 2.32 Å). The shortest Mn–Si distance is 2.80 Å, Mn–Mn 3.12 Å and Si–Si 3.80 Å.", "Formation energy: −2.387 eV per atom, from antiferromagnetic δ-Mn (space group Im-3m, not its usual form), Si (space group Fd-3m) and O₂ molecules.", "Magnetism: antiferromagnetic, with no net moment. Spins are parallel out to 3.35 Å, and opposed in all of the Mn1–Mn2 pairs at 3.64 Å and in all at 3.74 Å. The spins form alternating (001) layers, 2.4 Å apart. The moments within atomic spheres, whose radii are about 0.4 of each atom's shortest bond and so grow with it, are Mn1 ±4.21, Mn2 ±4.16, O1 ±0.04, O2 ±0.08 μB.", "This is the lowest state found from 34 collinear starts. On the structure relaxed from parallel spins, rougher runs with fewer k-points give the states these energies in meV per Mn, by the share of pairs that are opposed: this order (none of Mn1–Mn1 at 3.12 Å and all of Mn1–Mn2 at 3.67 Å), −37; half of Mn1–Mn1 at 3.12 Å and 3/4 of Mn1–Mn2 at 3.67 Å, −35; all of Mn1–Mn1 at 3.12 Å, half of Mn1–Mn2 at 3.67 Å, all of Mn1–Mn1 at 5.80 Å and all at 5.82 Å, −35; parallel, 0. With each relaxed and with the full k-points, this state lies 39 meV per Mn below parallel spins. The list leaves out further states, from −35 up.", "Band gap (SCAN): 2.19 eV, indirect, from a point near k = (0, 0.13, 0.5) to Γ. The least direct gap is 2.22 eV, at Γ. Here k is in the reciprocal axes of the conventional cell."]}, "run_times": {"this_calculation": ["The learned potential PET-OMat, first guess at the structure, which DFT may not use (28 atoms): 11 s on 4 vCPUs (Intel Xeon).", "VASP, SCAN single point, 5 runs (28 atoms, 18 k-points, spin-polarised, light settings): 12 to 17 min each on 4 vCPUs (AMD EPYC), summing to 76 min.", "VASP, SCAN single point, 33 runs (spin-polarised): from 4.1 min (28 atoms, 18 k-points, light settings) to 31 min (28 atoms, 72 k-points) on 16 vCPUs, summing to 4.6 h.", "The learned potential PET-OMat, finite-difference Hessian to precondition DFT's relaxation, 3 runs (28 atoms): 8 to 19 s each on 4 vCPUs (AMD EPYC), summing to 42 s.", "VASP, SCAN relaxation, 3 runs (28 atoms, 18 k-points, spin-polarised): from 20 min (3 steps) to 32 min (4 steps) on 16 vCPUs (AMD EPYC), summing to 78 min.", "VASP, SCAN single point with band energies (28 atoms, 72 k-points, bands at 144 k-points, spin-polarised): 81 min on 32 vCPUs (Intel Xeon).", "Together these used 142 vCPU-hours."]}}